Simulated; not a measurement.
{"formula": "MnAl2TiO6", "space_group": "R3", "property": "magnetic ground state among collinear orders", "method": {"name": "r²SCAN+U (U = 1.7 eV on Mn and 1.4 eV on Ti)", "program": "dft", "known_error": "On oxides and halides with a U in our tests, it told rightly whether a magnet has a net moment or is an antiferromagnet in 158 of 184, missed measured ordered moments by 0.3 μB on average, and gave an order to 10 of 11 that really have none. Its competing phases and elements may have used any of our builds. Put on one zero, their energies agreed within 0.13 meV per atom in nine of ten, but about one magnetic run in fifty ended in another state."}, "notes": ["The moments are spins alone, and a site's is that within a sphere whose radius is about 0.4 of its atom's shortest bond.", "In our tests on oxides of divalent Mn or Ni, the gap in r²SCAN with a U was mostly too narrow, by up to 1.8 eV."], "caution": "Some of these results are doubtful; see the notes after them.", "structure": {"cell": {"a": 4.983, "c": 13.307}, "sites": [["Mn", "3a", 0, 0, 0], ["Al", "3a", 0, 0, 0.2199], ["Al", "3a", 0, 0, 0.7206], ["Ti", "3a", 0, 0, 0.514], ["O", "9b", 0.0294, 0.3421, 0.7936], ["O", "9b", 0.0717, 0.718, 0.2882]], "relaxed_in": "r²SCAN+U (U = 1.7 eV on Mn and 1.4 eV on Ti)", "starting_structure": "a calculated one from the Alexandria database"}, "values": {"magnetic_order": "antiferromagnetic", "kind_of_order_is_decided_in_this_method": true, "net_moment_μB_per_formula_unit": 0.0, "site_moments_μB": {"Mn": [4.1, -4.1]}, "list_of_orders": [{"order": "the ground state's order (spins opposed in none of the Mn–Mn pairs at 4.98 Å and all at 5.29 Å)", "energy_meV_per_magnetic_atom": -6.6}, {"order": "spins opposed in 2/3 of the Mn–Mn pairs at 4.98 Å and 2/3 at 5.29 Å", "energy_meV_per_magnetic_atom": -5.3}, {"order": "spins opposed in 2/3 of the Mn–Mn pairs at 4.98 Å and 1/3 at 5.29 Å", "energy_meV_per_magnetic_atom": -3.1}, {"order": "parallel spins", "energy_meV_per_magnetic_atom": 0}]}, "ground_state": {"method": "r²SCAN+U", "program": "dft", "energy_above_hull_meV_per_atom": 60}, "notes_on_the_results": {"notes": ["By their coarse meshes of k-points, the list's energies can be several meV off.", "Spins are parallel out to 4.98 Å, and opposed in all of the Mn–Mn pairs at 5.29 Å and in all at 7.27 Å. The spins form alternating (001) layers, 4.4 Å apart.", "This is the lowest state found from four collinear starts. The list's distances and energies, per Mn, are from rougher runs with fewer k-points, on the structure relaxed from parallel spins. With the full k-points, and relaxed only where that promised a gain, this state lies 6.6 meV per Mn below parallel spins. Relaxing this order promised next to no gain, so its structure is the one to which the parallel start relaxed."]}}